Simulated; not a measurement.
{"formula": "Ba4PuCl10", "space_group": "I4/m", "property": "refractive index and optical absorption", "method": {"name": "r²SCAN+rVV10 by independent particles, moved to HSE06's gap, without excitons, local fields, phonons or spin–orbit coupling", "program": "dft", "known_error": "In our test on PbTe, whose gap spin–orbit coupling nearly closes, this method falsely made it a solar cell of 28% efficiency."}, "notes": ["Spin–orbit coupling, which is left out, splits a partly filled f shell, and may change the gap and this spectrum markedly.", "The onsets share the error of HSE06's gap. We have no test on such magnets, and in our tests on four magnetic dioxides of actinides HSE06 missed the measured gap by 0.3 eV on average.", "Coordinates of k are in the reciprocal axes of the conventional cell.", "The remaining notes are on the crystal's structure and ground state.", "A partly filled 5f shell has several states in r²SCAN, and a calculation can end in one that is up to 0.1 eV per atom above the lowest, with another gap and another ranking of the magnetic orders. In our tests, r²SCAN put plutonium's dihalides, Pu₂Cl₅ and Pu₂Br₅ 50 to 150 meV per atom below mixtures of the metal and the trihalide. That is doubtful, since a study of the phase diagram of Pu and PuCl₃ found no lower chloride (Los Alamos report LADC-5728).", "r²SCAN puts the filled 5f levels of plutonium too high and the empty ones too low, so the real gap may be much wider than r²SCAN's, as it was by 1.5 to 2 eV in our tests of three dioxides.", "With spin–orbit coupling a gap in r²SCAN+rVV10 is usually too narrow, so it needn't be nearer the real one than the gap without.", "r²SCAN+rVV10 can choose the wrong magnetic order, or give one to a crystal that really has none."], "caution": "Some of these results are doubtful; see the notes after them.", "structure": {"cell": {"a": 11.385, "c": 7.206}, "sites": [["Ba", "8h", 0.2021, 0.3995, 0], ["Pu", "2a", 0, 0, 0], ["Cl", "4d", 0, 0.5, 0.25], ["Cl", "16i", 0.0973, 0.1938, 0.2418]], "relaxed_in": "r²SCAN+rVV10", "starting_structure": "a calculated one from the Alexandria database"}, "values": {"refractive_index_at_long_wavelengths": 1.78, "electronic_permittivity": 3.17, "refractive_index_at_589_nm": 1.93, "refractive_index_at_589_nm_by_polarisation": {"across c": 1.93, "along c": 1.94}, "birefringence_at_long_wavelengths": 0.005, "birefringence_at_589_nm": 0.013, "abbe_number": null, "onset_of_direct_absorption_at_1_per_μm_eV": 2.0, "onset_above_band_gap_eV": 0.05, "onset_of_direct_absorption_at_10_per_μm_eV": 2.49, "direct_absorption_at_589_nm_per_μm": 4.4, "efficiency_of_an_ideal_solar_cell_0.5_μm_thick_by_direct_absorption_percent": 22.0}, "ground_state": {"method": "r²SCAN+rVV10", "program": "dft", "energy_above_hull_meV_per_atom": 29, "magnetic_order": "ferromagnetic", "kind_of_order_is_decided_in_this_method": false}, "notes_on_the_results": {"notes": ["Spin–orbit coupling takes much of r²SCAN+rVV10's gap, so this spectrum, which lacks it, may be far from the real one.", "Every transition is moved up by 1.35 eV, which makes the least direct gap 1.95 eV, as in HSE06. That is also its band gap.", "The transition across r²SCAN+rVV10's least direct gap, at the zone-boundary point k = (1, 0, 0), is weak: its Kane energy 2|p|²/m is 0.09 eV, as a mean over polarisations (0.11 across c and 0.03 along c). That is summed over the 3 transitions within about 0.03 eV of the lowest. No transition at that point up to 3.0 eV higher has a mean Kane energy of 1 eV.", "The polarisations' onsets lie close together: their spread, from where one reaches 1 per μm to where all do, is 0.01 eV.", "Up to 9 eV, the mean ε₂, smoothed by 0.1 eV, has peaks of 1.1 at 2.5 eV and 0.22 at 5.6 eV.", "Light of 589 nm lies above the direct gap, so the index there is the real part of a complex one, which we haven't tested and which can change fast with the wavelength. The mean index doesn't rise from 656 nm to 486, where it is 1.91 and 1.72, so it has no Abbe number.", "Sunlight (AM1.5G) offers 15.7 mA/cm² above the band gap of 1.95 eV, of which a film 500 nm thick on a mirror, with no reflection at its front, absorbs 14.5. With only the radiative loss of a perfect absorber with that gap, a film's efficiency would be 22.0%. That is as uncertain as the absorption near the edge.", "The shift exceeds the gap that it corrects, so the strength of the absorption near the edge is uncertain. Where that absorption is strong, the index is uncertain too, even at long wavelengths. In a magnet one shift for all transitions is crude, and those within an ion's own shell, which colour many such crystals, are missing. With Pu, spin–orbit coupling could lower the edge by anything from almost nothing to about 1.2 eV, and no value from this spectrum is corrected for that. If p, d or f levels of Pu form a band edge, spin–orbit coupling mixes them, which can brighten a weak or forbidden transition, though not one that parity forbids. r²SCAN+rVV10 misplaces the f levels of Pu, so the transitions from or to them are unreliable.", "The remaining notes are on the crystal's structure and ground state.", "The ground state's moments on plutonium are the spins alone, without the orbital moments that spin–orbit coupling brings. The real moments on plutonium, and their order, may be quite different, or they may vanish.", "The magnetic order is undecided, since the lowest states are too close to rank with confidence. The spins lie 7.2 Å or more apart and hardly couple, so they would be paramagnetic at all but the lowest temperatures."]}, "run_times": {"this_property": ["HSE06 single point with band energies (15 atoms, 3×3×3 k-mesh, bands at 6 k-points, spin-polarised): 7.3 min on 16 vCPUs (Intel Xeon).", "HSE06 single point with band energies (15 atoms, 3×3×3 k-mesh, bands at 6 k-points, spin-polarised): 2.7 min on 32 vCPUs (AMD EPYC).", "PBEsol+U single point, 2 runs (15 atoms, 2×2×2 k-mesh, spin-polarised): 14 to 21 s each on 4 vCPUs (Intel Xeon).", "PBEsol+U search for the lowest filling of the orbitals (15 atoms, 2×2×2 k-mesh, spin-polarised, light settings): 12 s on 4 vCPUs (Intel Xeon).", "r²SCAN+rVV10 single point with independent-particle optics, 2 runs (15 atoms, 96 k-points, spin-polarised): 60 s (1 k-point for the optics, 57 empty bands) and 15 min (114 empty bands, k·p interpolation between the k-points) on 16 vCPUs (Intel Xeon).", "Together these used 7.6 vCPU-hours."]}}